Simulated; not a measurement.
{"formula": "MnRh2IrS8", "space_group": "P2/m", "property": "relaxed structure and formation energy", "method": {"name": "r²SCAN", "program": "dft", "known_error": "On magnetic metals in our tests, it missed measured formation enthalpies by 0.08 eV per atom and volumes by 2% on average. Its competing phases and elements may have used any of our builds. Put on one zero, their energies agreed within 0.13 meV per atom in nine of ten, but about one magnetic run in fifty ended in another state."}, "notes": ["A learned potential took the relaxation's first steps, and DFT finished it. No distortion of lower symmetry was looked for, except any that an order of spins or orbitals brings, so the crystal may be unstable against one.", "The values with spin–orbit coupling rest on a further run, with no atom moved and the spins started along c. All the others leave it out.", "The hull is built from a list of measured and predicted phases of these elements, in the same method. Most of those were relaxed by a learned potential and then loosely by DFT, which in a few left the potential's cell as it was.", "In our tests the cohesive energies of 22 transition metals missed by 0.4 eV per atom on average, and a compound carries its elements' errors in proportion.", "The states at the Fermi level are averaged over about 0.1 eV.", "A label such as S1 counts that element's sites, in the structure's order.", "Our list of phases has no other structure of this formula, so none was compared.", "Without a U, r²SCAN can turn an insulating sulfide or selenide with moments into a metal, as r²SCAN did GaV₄S₈ in our tests, though most such metals had no gap in HSE06 either."], "caution": "Some of these results are doubtful; see the notes after them.", "values": {"formation_energy_eV_per_atom": -0.488, "energy_above_hull_meV_per_atom": 128, "cohesive_energy_eV_per_atom": 4.23, "band_gap_eV": 0.0, "states_at_fermi_level_per_eV_per_atom": 0.51, "unenhanced_sommerfeld_coefficient_mJ_per_K2_per_mol_of_atoms": 1.19, "density_g_per_cm3": 6.26, "volume_Å3_per_atom": 15.67, "magnetic_order": "antiferromagnetic", "kind_of_order_is_decided_in_this_method": false, "net_moment_μB_per_formula_unit": 0.0, "formation_energy_with_spin_orbit_eV_per_atom": -0.487, "band_gap_with_spin_orbit_eV": 0.0, "states_at_fermi_level_with_spin_orbit_per_eV_per_atom": 0.51, "dimensions_of_bonding": 3, "is_polar": false, "nearest_neighbours_Å": {"Mn–S": 2.25, "Ir–S": 2.34, "Rh–S": 2.35}, "neighbours": {"Mn": "6 S (4 at 2.25 and 2 at 2.26 Å) [MnS₆ octahedron, angles 81 to 99°]", "Rh": "6 S (2 at 2.35 and 4 at 2.38 Å) [RhS₆ octahedron, angles 81 to 97°]", "Ir": "6 S (2 at 2.34 and 4 at 2.36 Å) [IrS₆ octahedron, angles 77 to 103°]", "S1": "1 Mn at 2.26 Å, 2 Rh at 2.38 Å and 1 S at 2.39 Å", "S2": "1 Ir at 2.34 Å, 1 S at 2.37 Å and 2 Rh at 2.38 Å", "S3": "1 Mn at 2.25 Å, 1 Rh at 2.35 Å, 1 Ir at 2.36 Å and 1 S at 2.55 Å"}, "shortest_distances_of_other_pairs_Å": {"Rh–Rh": 3.5, "Mn–Ir": 3.56}, "lowest_mixture_of_other_formulas": [{"formula": "Rh3S8", "space_group": "P2_1/c", "share_of_atoms": 0.458, "formation_energy_eV_per_atom": -0.496, "structure_is_by_analogy": true}, {"formula": "IrS2", "space_group": "Pnma", "share_of_atoms": 0.25, "formation_energy_eV_per_atom": -0.52, "structure_is_from": "the Materials Project"}, {"formula": "MnS", "space_group": "F-43m", "share_of_atoms": 0.167, "formation_energy_eV_per_atom": -1.12, "structure_is_from": "the Materials Project"}, {"formula": "RhS2", "space_group": "Pnma", "share_of_atoms": 0.125, "formation_energy_eV_per_atom": -0.568, "structure_is_by_analogy": true}], "energy_above_that_mixture_meV_per_atom": 128}, "structure": {"cell": {"a": 4.701, "b": 7.126, "c": 5.615, "beta": 90.5}, "sites": [["Mn", "1a", 0, 0, 0], ["Rh", "2l", 0.5, 0.2456, 0.5], ["Ir", "1b", 0, 0.5, 0], ["S", "2m", 0.1979, 0, 0.635], ["S", "2n", 0.2073, 0.5, 0.6219], ["S", "4o", 0.2748, 0.2404, 0.1241]], "relaxed_in": "r²SCAN", "before_relaxation": {"source": "a calculated one from the Alexandria database", "space_group": "P2/m", "cell": {"a": 4.685, "b": 7.186, "c": 5.637, "beta": 90.52}, "sites": [["Mn", "1a", 0, 0, 0], ["Rh", "2l", 0.5, 0.2449, 0.5], ["Ir", "1b", 0, 0.5, 0], ["S", "2m", 0.1941, 0, 0.6344], ["S", "2n", 0.2044, 0.5, 0.6195], ["S", "4o", 0.2786, 0.2389, 0.12]]}}, "notes_on_the_results": {"notes": ["Through its 6 S, Mn shares edges with 2 Ir, and corners with 8 Rh. Through its 6 S, Rh shares edges with 2 Rh, and corners with 4 Mn and 4 Ir. Through its 6 S, Ir shares edges with 2 Mn, and corners with 8 Rh.", "The formation energy is relative to antiferromagnetic δ-Mn (lower in r²SCAN than its usual form), fcc Rh, fcc Ir and orthorhombic S₈.", "The MnS in the mixture lies 45 meV per atom below its usual form, which is in space group Fm-3m (COD 9008675).", "The magnetic order is undecided, since the lowest states are too close to rank with confidence. Only some starts reach its moments, and DFT often gives such a metal moments that the real one lacks, so this one's may not be real."]}, "run_times": {"relaxation_and_ground_state": ["The learned potential PET-OMat, first guess at the structure, which DFT may not use (12 atoms): 11 s on 4 vCPUs (AMD EPYC).", "r²SCAN single point, 6 runs (12 atoms): from 10 s (180 k-points, light settings) to 49 s (48 k-points, spin-polarised) on 4 vCPUs (AMD EPYC), summing to 1.9 min.", "r²SCAN single point, 19 runs: from 9 s (12 atoms, 144 k-points, spin-polarised, light settings) to 80 s (24 atoms, 100 k-points, spin-polarised, light settings) on 16 vCPUs (AMD EPYC), summing to 7.8 min.", "r²SCAN relaxation, 4 runs: from 15 s (12 atoms, 200 k-points, 8 steps) to 64 s (24 atoms, 96 k-points, spin-polarised, 7 steps) on 16 vCPUs (AMD EPYC), summing to 2.9 min.", "r²SCAN single point with band energies (24 atoms, 240 k-points, bands at 200 k-points, spin-polarised): 90 s on 16 vCPUs (AMD EPYC).", "r²SCAN single point with density of states (24 atoms, 48 k-points, 384-point k-mesh for the density of states, spin-polarised): 39 s on 16 vCPUs (AMD EPYC).", "r²SCAN+SOC single point with density of states (24 atoms, 48 k-points, 384-point k-mesh for the density of states): 2.8 min on 16 vCPUs (AMD EPYC).", "Together these used 4.3 vCPU-hours."]}}